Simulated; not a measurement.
{"formula": "Ag6SiO4(SeO4)", "space_group": "I4_1/amd", "property": "optical response and colour of a metal", "method": {"name": "r²SCAN", "program": "dft", "known_error": "In our tests on 21 metals, its reflectance near 633 nm missed the measured one by 4 percentage points in the median, but by 19 to 28 in copper, TiN and AuAl₂, and in an earlier test by 38 in VN."}, "notes": ["The spectrum is that of independent particles, without local fields or spin–orbit coupling. The free electrons' damping isn't calculated, but taken as 0.1 eV. The transitions between bands are smeared by 0.1 eV, and their lifetimes, which would smooth peaks and dips, are left out.", "A reflectance is a flat surface's at normal incidence, and the colour is that of its mirror reflection in daylight. They and ε are means over polarisations. The film is free-standing and has that mean ε, and the sunlight is AM1.5G. The sphere is far smaller than the wavelength, and a value for a range is a mean over photon energy.", "r²SCAN puts the filled d bands of Ag too high, so any transitions from them begin too low, in a true metal by some tenths of an eV.", "The remaining notes are on the crystal's structure and ground state.", "r²SCAN puts Cu's and Ag's filled d levels too high, so such a compound's gap is typically 0.8 to 1.5 eV too narrow, and can close."], "caution": "Some of these results are doubtful; see the notes after them.", "structure": {"origin_choice": 2, "cell": {"a": 7.024, "c": 18.122}, "sites": [["Ag", "8e", 0, 0.25, 0.111], ["Ag", "16f", 0.2022, 0, 0], ["Si", "4a", 0, 0.75, 0.125], ["Se", "4b", 0, 0.25, 0.375], ["O", "16h", 0, 0.057, 0.4268], ["O", "16h", 0, 0.0577, 0.8231]], "relaxed_in": "r²SCAN", "starting_structure": "a guess, made by putting other elements into another crystal's structure, and relaxing or resizing it with learned potentials"}, "values": {"unscreened_plasma_energy_of_free_electrons_eV": null, "polarisation_of_plasmon_and_onset": "none, as they are those of the mean ε", "lowest_plasmon_eV": null, "interband_onset_eV": 1.35, "reflectance_percent": {"450 nm": 19, "550 nm": 20, "633 nm": 18, "650 nm": 18}, "permittivity_at_633_nm": {"ε1": 6.0, "ε2": 0.74}, "interband_ε2": {"0.5 eV": 0.01, "0.75 eV": 0.09, "1 eV": 0.16, "1.25 eV": 0.64, "1.5 eV": 1.4, "2 eV": 0.79, "3 eV": 2.0, "5 eV": 2.7}, "colour_CIELAB": {"L*": 51, "a*": -4, "b*": 1, "C*": 4}, "sunlight_absorbed_by_an_opaque_piece_percent": 82, "daylight_through_a_10_nm_film_percent": 80, "width_of_hyperbolic_range_eV": 0.0, "absorption_of_a_small_sphere_in_water_um2_per_um3": {"400 to 700 nm": 4.9, "700 to 1350 nm": 1.3}, "mean_interband_ε2_from_800_to_2500_nm": 0.45}, "ground_state": {"method": "r²SCAN", "program": "dft", "energy_above_hull_meV_per_atom": 0, "magnetic_order": "none"}, "notes_on_the_results": {"notes": ["In this method it is a semimetal, whose few free carriers depend on how the Fermi level is smeared. Their plasma energy comes out about 0.2 eV, which is too rough to count as a value, and the plasmon gets none either.", "Up to 8 eV, the mean ε₂ of the transitions between bands has local peaks of 1.4 at 1.5 eV, 4.0 at 4.1 eV and 3.8 at 7.3 eV. It first reaches 1 at 1.35 eV.", "Between 0.5 and 5 eV, a small sphere of it in water absorbs with its most prominent peak at 4.74 eV, where its cross-section for each volume is 32 μm² per μm³ and ε is 2.6 + 3.6i for the polarisation that absorbs most. The sphere's plasmon needs ε₁ near −3.5 and a small ε₂."]}, "run_times": {"this_property": ["r²SCAN single point with independent-particle optics (32 atoms, 147 k-points, 138 empty bands): 29 min on 16 vCPUs (AMD EPYC)."]}}